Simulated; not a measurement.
{"formula": "Ba3SrPt2O9", "space_group": "P-3m1", "property": "Bader charges", "method": {"name": "r²SCAN, with Bader's analysis of the density", "program": "our DFT code", "known_error": "In our tests on over 100 crystals, our DFT code's and VASP's mean charges of an element differed by 0.01 e in the median, and by about 0.3 e at most, in perchlorates, where our DFT code's match a calculation with all the electrons."}, "notes": ["A Bader charge is not an oxidation state: in a salt it's usually smaller, and in an alloy it also counts how the atoms share the space.", "Our own script averages the atoms' charges, and gives any maximum of the density on a bond between two like atoms of a non-metal or metalloid to those atoms.", "Electrons between the atoms, as in an electride, count as an atom's unless the density has a maximum there.", "The values leave out spin–orbit coupling.", "The remaining notes are on the crystal's structure and ground state.", "Without a U, r²SCAN can turn an insulating oxide or halide with moments into a metal.", "r²SCAN can give a metal moments that are too large, or that the real one lacks, and can choose the wrong order."], "caution": "The crystal's structure or ground state is in some doubt; see the notes after the results.", "structure": {"cell": {"a": 5.906, "c": 7.372}, "sites": [["Ba", "1a", 0, 0, 0], ["Ba", "2d", "1/3", "2/3", 0.3194], ["Sr", "1b", 0, 0, 0.5], ["Pt", "2d", "1/3", "2/3", 0.845], ["O", "3e", 0.5, 0, 0], ["O", "6i", 0.1809, 0.8191, 0.6933]], "relaxed_in": "r²SCAN", "starting_structure": "a calculated one from the Alexandria database"}, "values": {"mean_charges_e": {"Ba": 1.6, "Sr": 1.57, "Pt": 1.81, "O": -1.11}, "mean_basin_volumes_Å3": {"Ba": 23.0, "Sr": 14.4, "Pt": 11.5, "O": 12.9}}, "ground_state": {"method": "r²SCAN", "program": "our DFT code", "energy_above_hull_meV_per_atom": 36, "magnetic_order": "ferromagnetic"}, "notes_on_the_results": {"notes": ["The remaining notes are on the crystal's structure and ground state.", "The Pt ions lie on a symmetry axis and, by a rough count from the net moment, may have their d level partly filled. Uniform strains that split it led to no clearly lower state, but no run started from a Jahn–Teller distortion that alternates from ion to ion. So r²SCAN could have missed a gap that needs such a distortion, or an order of the orbitals or charges.", "The ground state's Fermi level lies about 0.3 eV below a gap of about 1.4 eV, with 2 holes between them for every 15 atoms.", "The moments vanish in a run with spin–orbit coupling, so the magnetic order that is given may exist only without it."]}, "run_times": {"this_property": ["Our DFT code, r²SCAN single point with Bader charges (15 atoms, 576 k-points, spin-polarised): 32 s on 16 vCPUs (AMD EPYC)."]}}